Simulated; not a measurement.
{"formula": "Na6MnBr6Cl2", "space_group": "Fm-3m", "property": "relaxed structure and formation energy", "method": {"name": "r²SCAN+U+rVV10 (U = 1.7 eV on Mn)", "program": "dft", "known_error": "On oxides and halides with a U in our tests, it missed measured formation enthalpies by 0.03 eV per atom and volumes by 2% on average. Its competing phases and elements may have used any of our builds. Put on one zero, their energies agreed within 0.13 meV per atom in nine of ten, but about one magnetic run in fifty ended in another state."}, "notes": ["A learned potential took the relaxation's first steps, and DFT finished it. No distortion of lower symmetry was looked for, except any that an order of spins or orbitals brings, so the crystal may be unstable against one.", "The hull is built from a list of measured and predicted phases of these elements, in the same method. Most of those were relaxed by a learned potential and then loosely by DFT, which in a few left the potential's cell as it was.", "The energies of the metals with a U, and of O₂, F₂ and Cl₂, each have a shift that is fitted to measured formation enthalpies.", "The formation energy is relative to bcc Na, Mn's fitted energy, solid Br₂ and Cl₂'s fitted energy.", "Our list of phases has no other structure of this formula, so none was compared.", "Its gap is called direct or indirect in the zone of the magnetic cell, which is twice as large as the crystal's primitive cell and folds its bands.", "In our tests on five chlorides and bromides, the gap in r²SCAN with a U was up to 1.5 eV too narrow.", "r²SCAN+U+rVV10 can choose the wrong magnetic order, or give one to a crystal that really has none."], "structure": {"cell": {"a": 11.532}, "sites": [["Na", "24d", 0, 0.25, 0.25], ["Mn", "4a", 0, 0, 0], ["Br", "24e", 0.2358, 0, 0], ["Cl", "8c", 0.25, 0.25, 0.25]], "relaxed_in": "r²SCAN+U+rVV10 (U = 1.7 eV on Mn)", "before_relaxation": {"source": "a calculated one, made by putting other elements into a structure from the Materials Project or the Crystallography Open Database and relaxing it with the learned potential PET-OMat", "space_group": "Fm-3m", "cell": {"a": 11.818}, "sites": [["Na", "24d", 0, 0.25, 0.25], ["Mn", "4a", 0, 0, 0], ["Br", "24e", 0.2305, 0, 0], ["Cl", "8c", 0.25, 0.25, 0.25]]}}, "values": {"formation_energy_eV_per_atom": -1.76, "energy_above_hull_meV_per_atom": 9, "band_gap_eV": 4.32, "gap_is_direct": true, "least_direct_gap_eV": 4.32, "density_g_per_cm3": 3.22, "volume_Å3_per_atom": 25.56, "magnetic_order": "antiferromagnetic", "kind_of_order_is_decided_in_this_method": true, "net_moment_μB_per_formula_unit": 0.0, "dimensions_of_bonding": 3, "is_polar": false, "nearest_neighbours_Å": {"Mn–Br": 2.72, "Na–Cl": 2.88}, "neighbours": {"Na": "2 Cl at 2.88 Å and 4 Br at 2.89 Å [NaCl₂Br₄ octahedron, angles 83 to 97°]", "Mn": "6 Br at 2.72 Å [MnBr₆ octahedron]", "Br": "1 Mn at 2.72 Å and 4 Na at 2.89 Å", "Cl": "6 Na at 2.88 Å"}, "lowest_mixture_of_other_formulas": [{"formula": "NaBr", "space_group": "Fm-3m", "share_of_atoms": 0.6, "formation_energy_eV_per_atom": -1.8, "structure_is_from": "the Materials Project"}, {"formula": "Na6MnCl8", "space_group": "Fm-3m", "share_of_atoms": 0.25, "formation_energy_eV_per_atom": -2.003, "structure_is_from": "the Materials Project"}, {"formula": "MnBr2", "space_group": "P-3m1", "share_of_atoms": 0.15, "formation_energy_eV_per_atom": -1.259, "structure_is_from": "the Materials Project"}], "energy_above_that_mixture_meV_per_atom": 9}, "notes_on_the_results": {"notes": ["Through its 4 Br and 2 Cl, Na shares edges with 8 Na and 2 Mn, and corners with 6 Na (Na–Br/Cl–Na 173 to 180°). Through its 6 Br, Mn shares edges with 12 Na.", "The spins lie 8.2 Å or more apart and hardly couple, so they would be paramagnetic at all but the lowest temperatures.", "Occupations of the d shells' natural orbitals, out of 1 for each spin, with U = 1.7 eV on Mn: Mn, majority 1.00 × 5 and minority 0.10 × 2, 0.02 × 3."]}, "run_times": {"relaxation_and_ground_state": ["The learned potential PET-OMat, first guess at the structure, which DFT may not use (15 atoms): 9 s on 4 vCPUs (AMD EPYC).", "r²SCAN+U+rVV10 single point, 5 runs (spin-polarised): from 7 s (15 atoms, 16 k-points, light settings) to 14 s (15 atoms, 5×5×5 k-mesh) on 4 vCPUs (AMD EPYC), summing to 47 s.", "r²SCAN+U+rVV10 single point, 3 runs (spin-polarised): from 6 s (30 atoms, 16 k-points, light settings) to 16 s (30 atoms, 64 k-points) on 16 vCPUs (AMD EPYC), summing to 28 s.", "r²SCAN+U+rVV10 relaxation (15 atoms, 3×3×3 k-mesh, spin-polarised, 5 steps): 11 s on 16 vCPUs (AMD EPYC).", "r²SCAN+U+rVV10 single point with band energies, 2 runs (30 atoms, 64 k-points, spin-polarised): 16 s (bands at 6 k-points) and 55 s (bands at 26 k-points) on 16 vCPUs.", "Together these used 33 vCPU-minutes."]}}